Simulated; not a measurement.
{"formula": "Pr5Sn3", "space_group": "I4/mcm", "property": "relaxed structure and formation energy", "method": {"name": "r²SCAN", "program": "our DFT code", "known_error": "On compounds of trivalent lanthanides with 4f in the core in our tests, it missed measured volumes by 1.5% and five formation enthalpies by 0.1 eV per atom on average. Its competing phases and elements may have used any of our builds. Put on one zero, their energies agreed within 0.13 meV per atom in nine of ten, but about one magnetic run in fifty ended in another state."}, "notes": ["A learned potential took the relaxation's first steps, and DFT finished it. No distortion of lower symmetry was looked for, except any that an order of spins or orbitals brings, so the crystal may be unstable against one.", "The values with spin–orbit coupling rest on a further run, with no atom moved and the spins started along c. All the others leave it out. The coupling's change in the states at the Fermi level is from a coarse mesh of k-points, which in our tests left it up to 0.06 per eV per atom off.", "The hull is built from a list of measured and predicted phases of these elements, in the same method. Most of those were relaxed by a learned potential and then loosely by DFT, which in a few left the potential's cell as it was.", "The states at the Fermi level are averaged over about 0.1 eV.", "A label such as Pr1 counts that element's sites, in the structure's order.", "The formation energy is relative to double hcp Pr and grey Sn.", "Pr is calculated as trivalent, with its 4f electrons held in the core, so their moment and levels are left out. Its PAW file is pslibrary's, regenerated with an added f projector that was set by agreement with VASP.", "Holding 4f in the core leaves false steps in formation energy from one lanthanide to the next. The energy above the hull mostly cancels these steps. r²SCAN puts grey tin, the reference for Sn, about 0.1 eV per atom too far below white tin, the metal (against the real difference in Mehl et al., arXiv:2010.07168). So a metal's formation energy can be about 0.1 eV too high for each Sn atom, as our fit to measured intermetallics also finds, with a wide scatter. That changes its energy above the hull only where elemental Sn is a competing phase. A frozen 4f shell overstates the lanthanides' contraction.", "Its values with spin–orbit coupling are our DFT code's without it, plus the changes that VASP finds in r²SCAN, since our DFT code can't add it with our PAW files that hold 4f electrons in the core.", "r²SCAN can give a metal moments that are too large, or that the real one lacks, and can choose the wrong order."], "caution": "Some of these results are doubtful; see the notes after them.", "values": {"formation_energy_eV_per_atom": -0.809, "energy_above_hull_meV_per_atom": 0, "band_gap_eV": 0.0, "states_at_fermi_level_per_eV_per_atom": 0.78, "unenhanced_sommerfeld_coefficient_mJ_per_K2_per_mol_of_atoms": 1.83, "density_g_per_cm3": 6.9, "volume_Å3_per_atom": 31.91, "magnetic_order_without_4f_moments": "ferromagnetic", "kind_of_order_is_decided_in_this_method": true, "net_moment_without_4f_moments_μB_per_formula_unit": 3.31, "formation_energy_with_spin_orbit_eV_per_atom": -0.807, "band_gap_with_spin_orbit_eV": 0.0, "states_at_fermi_level_with_spin_orbit_per_eV_per_atom": 0.74, "dimensions_of_bonding": 3, "is_polar": false, "nearest_neighbours_Å": {"Pr–Pr": 3.2, "Sn–Sn": 3.2, "Pr–Sn": 3.28}, "neighbours": {"Pr1": "10 Pr (2 at 3.20 and 8 at 4.07 Å) and 4 Sn at 3.28 Å", "Pr2": "6 Sn (3 at 3.32, 1 at 3.45 and 2 at 3.70 Å) and 9 Pr at 3.61 to 4.12 Å", "Sn1": "2 Sn at 3.20 Å and 8 Pr at 3.32 Å", "Sn2": "10 Pr at 3.28 to 3.70 Å"}, "lowest_mixture_of_other_formulas": [{"formula": "Pr2Sn", "space_group": "Pnma", "share_of_atoms": 0.562, "formation_energy_eV_per_atom": -0.703, "structure_is_from": "Alexandria"}, {"formula": "Pr4Sn3", "space_group": "I-43d", "share_of_atoms": 0.438, "formation_energy_eV_per_atom": -0.891, "structure_is_by_analogy": true}], "energy_above_that_mixture_meV_per_atom": -24}, "structure": {"cell": {"a": 12.631, "c": 6.399}, "sites": [["Pr", "4b", 0, 0.5, 0.25], ["Pr", "16k", 0.0826, 0.2154, 0], ["Sn", "4a", 0, 0, 0.25], ["Sn", "8h", 0.1602, 0.6602, 0]], "relaxed_in": "r²SCAN", "before_relaxation": {"source": "a calculated one from the Materials Project", "space_group": "I4/mcm", "cell": {"a": 12.636, "c": 6.394}, "sites": [["Pr", "4b", 0, 0.5, 0.25], ["Pr", "16k", 0.0826, 0.2156, 0], ["Sn", "4a", 0, 0, 0.25], ["Sn", "8h", 0.1599, 0.6599, 0]]}}, "notes_on_the_results": {"notes": ["Its only moments lie outside the 4f shells of Pr. The real crystal's order would be set by the 4f moments, which are left out.", "Another structure of this formula, one from the Materials Project in space group P6_3/mcm, lies 1 meV per atom above the crystal, which counts as a tie, and its volume is about 4% larger.", "The relaxed crystal is itself among the listed phases, one from the Materials Project, and the Materials Project or the COD lists a sample in its space group."]}, "run_times": {"relaxation_and_ground_state": ["The learned potential PET-OMat, first guess at the structure, which DFT may not use (16 atoms): 7 s on 4 vCPUs (AMD EPYC).", "Our DFT code, r²SCAN single point, 2 runs (16 atoms): 19 s (96 k-points, light settings) and 39 s (24 k-points, spin-polarised) on 4 vCPUs (AMD EPYC).", "Our DFT code, r²SCAN single point, 10 runs (spin-polarised): from 11 s (16 atoms, 96 k-points, light settings) to 39 s (32 atoms, 48 k-points, light settings) on 16 vCPUs, summing to 4.2 min.", "Our DFT code, r²SCAN relaxation, 2 runs (spin-polarised): 27 s (16 atoms, 81 k-points, 5 steps) and 48 s (32 atoms, 54 k-points, 4 steps) on 16 vCPUs (AMD EPYC).", "Our DFT code, r²SCAN single point, 2 runs (16 atoms, 96 k-points, spin-polarised, light settings): 1.9 min each on 16 vCPUs (AMD EPYC).", "Our DFT code, r²SCAN single point with band energies (16 atoms, 180 k-points, bands at 82 k-points, spin-polarised): 50 s on 16 vCPUs (AMD EPYC)."]}}